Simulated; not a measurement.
{"formula": "La2YPt9", "space_group": "R-3m", "property": "orbital make-up of the electronic states", "method": {"name": "r²SCAN, with Löwdin's projections of the states", "program": "our DFT code", "known_error": "In our tests on 61 crystals, our DFT code and VASP agreed within 0.05 eV on a centre and 1 point on a share nine times in ten, but another choice of orbitals often changes a share by 10 to 60% of itself, and typically moves a centre by 0.1 eV, or by 0.3 for an early metal's d and 0.7 for a metal's p."}, "notes": ["Our DFT code projects the states on free atoms' orbitals, made orthogonal by Löwdin's method, and our own script averages over energy, so counts and shares are approximate.", "A shell's centre is the mean energy of the middle 80% of its filled states, over all its element's atoms, and its marks are the means around their 10% and 90% points. Its count includes its share of the bonds, so a formally empty shell has one too.", "Energies are from the Fermi level, and states are counted down to −12 eV, or −17 for La 5d and Y 4d. A shell may have gaps between its marks, so its centre is a mean and needn't be a level. Weight in a distant band can pull a mark far out, and the centre too.", "Densities of states are of both spins, and are converged to about 5%, except beside narrow peaks and in dips. Those at the Fermi level are averaged over about 0.1 eV, so beside a steep edge they take in its tail.", "The rest of the states lies in shells that aren't named, such as most elements' outer s, or in no orbital, as between the atoms. Most metals' empty p shells aren't projected on, so their neighbours' counts and shares take in part of that weight.", "The d shells of La and Y are wide enough to take in part of the neighbours' states, so their weight in the filled states and at the Fermi level can be too high.", "The f shell of La is empty in the free atom, so its count is mixed in from other states, and its weight in the filled states and at the Fermi level depends much on the projection.", "These states are calculated without spin–orbit coupling, which would split Pt 5d."], "structure": {"cell": {"a": 5.409, "c": 27.046}, "sites": [["La", "6c", 0, 0, 0.1388], ["Y", "3a", 0, 0, 0], ["Pt", "3b", 0, 0, 0.5], ["Pt", "6c", 0, 0, 0.3327], ["Pt", "18h", 0.1656, 0.8344, 0.2502]], "relaxed_in": "r²SCAN", "starting_structure": "a calculated one from the Alexandria database"}, "values": {"filled_shells": {"La 5d": {"electrons_per_atom": 2.2, "centre_eV": -3.44, "lower_mark_eV": -6.1, "upper_mark_eV": -0.9}, "La 4f": {"electrons_per_atom": 0.2, "centre_eV": -2.54, "lower_mark_eV": -5.0, "upper_mark_eV": -0.5}, "Y 4d": {"electrons_per_atom": 1.8, "centre_eV": -3.1, "lower_mark_eV": -6.0, "upper_mark_eV": -0.5}, "Pt 5d": {"electrons_per_atom": 8.9, "centre_eV": -3.43, "lower_mark_eV": -5.6, "upper_mark_eV": -1.2}}, "states_at_the_fermi_level_per_eV_per_atom": 0.84, "mean_states_per_eV_per_atom_in_ranges_from_the_fermi_level": {"−1.5 to 0 eV": 0.76, "−0.3 to 0 eV": 0.77, "0 to 0.3 eV": 0.69, "0 to 1.5 eV": 0.53}, "shares_at_the_fermi_level_percent": {"Pt 5d": 63, "La 5d": 10, "Y 4d": 7, "La 4f": 2, "the rest": 18}, "states_at_the_fermi_level_per_eV_per_atom_of_its_element": {"La 5d": 0.51, "La 4f": 0.079, "Y 4d": 0.68, "Pt 5d": 0.7}}, "ground_state": {"method": "r²SCAN", "program": "our DFT code", "energy_above_hull_meV_per_atom": 65, "magnetic_order": "none"}, "notes_on_the_results": {"notes": ["Within 1.5 eV of the Fermi level the density of states, per eV and atom and averaged over about 0.1 eV, is highest (1.41) at −1.35 eV. Within 1.5 eV of the Fermi level it is lowest (0.25) at +0.50 eV."]}, "run_times": {"this_property": ["Our DFT code, r²SCAN single point with density of states (12 atoms, 8×8×8 k-mesh, 14×14×14 k-mesh for the density of states): 72 s on 16 vCPUs (Intel Xeon)."]}}